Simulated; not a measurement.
{"formula": "Ra2CeNbO6", "space_group": "C2/m", "property": "magnetic ground state among collinear orders", "method": {"name": "r²SCAN+U (U = 1 eV on Ce)", "program": "dft", "known_error": "On oxides and halides of Ce and uranium we have tested it on only two measured magnets, which are too few to give its error."}, "notes": ["The moments are spins alone, and a site's is that within a sphere whose radius is about 0.4 of its atom's shortest bond.", "The values with spin–orbit coupling rest on a further run, with no atom moved and the spins started along c. All the others leave it out. A small change in Ce's spin doesn't show that the coupling matters little.", "Nearly all the compounds of Ra from which the hull is built are copies of like elements' compounds, so a missing competing phase is likelier than usual.", "The electrons with a U may settle in several states, and this is the lowest that a search found in this cell. The moment on Ce is the spin alone, without the orbital moment, which opposes the spin and is usually larger.", "In our tests on UO₂, CeO₂ and CeF₃, the gap in r²SCAN+U was about 1 to 3 eV too narrow (against the measured gaps in Chen and Kaltsoyannis, J. Phys. Chem. C 126, 11426, 2022; Lukens et al., Chemical Science, 2023; and Itoh et al., Journal of Luminescence, 2009)."], "caution": "Some of these results are doubtful; see the notes after them.", "values": {"magnetic_order": "ferromagnetic", "kind_of_order_is_decided_in_this_method": false, "net_moment_μB_per_formula_unit": 1.0, "magnetisation_T": 0.07, "site_moments_μB": {"Ce": 0.93}, "with_spin_orbit": {"sizes_of_spin_moments_μB": {"Ce": 0.92}, "net_spin_moment_μB_per_formula_unit": 0.99}, "without_it_on_the_same_k_points": {"sizes_of_spin_moments_μB": {"Ce": 0.93}, "net_spin_moment_μB_per_formula_unit": 1.0}, "list_of_orders": [{"order": "spins opposed in half of the Ce–Ce pairs at 6.16 Å", "energy_meV_per_magnetic_atom": -0.1}, {"order": "spins opposed in 2/3 of the Ce–Ce pairs at 6.16 Å", "energy_meV_per_magnetic_atom": 0.0}, {"order": "parallel spins", "energy_meV_per_magnetic_atom": 0}, {"order": "no moments", "energy_meV_per_magnetic_atom": 790}]}, "structure": {"cell": {"a": 10.666, "b": 6.156, "c": 6.177, "beta": 125.32}, "sites": [["Ra", "4i", 0.2496, 0, 0.7489], ["Ce", "2a", 0, 0, 0], ["Nb", "2d", 0, 0.5, 0.5], ["O", "4i", 0.2708, 0, 0.2389], ["O", "8j", 0.0164, 0.2699, 0.2876]], "relaxed_in": "r²SCAN+U (U = 1 eV on Ce)", "starting_structure": "a guess, made by putting other elements into another crystal's structure, with its cell estimated from like compounds, by learned potentials and a fit to DFT's volumes"}, "ground_state": {"method": "r²SCAN+U", "program": "dft", "energy_above_hull_meV_per_atom": 0}, "notes_on_the_results": {"notes": ["By their coarse meshes of k-points, the list's energies can be several meV off.", "The lowest orders that were compared lie within 1 meV per magnetic atom of each other, so in this method the crystal would order only below about 10 K, if at all, unless other pairs of spins couple more strongly.", "The magnetic order is undecided, since the lowest states are too close to rank with confidence. One of them has opposed spins and no net moment, and the values are for another.", "No state is clearly lower than this one, of those found from seven collinear starts. The list's distances and energies, per Ce, are from rougher runs with fewer k-points, on the structure relaxed from parallel spins. With the full k-points, and relaxed only where that promised a gain, the best other state lies 0.1 meV per Ce lower. That is so slight that parallel spins are shown by convention. In the list, the state at +790 is a metal."]}}